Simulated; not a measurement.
{"formula": "ZnSb2O6", "space_group": "P4_2/mnm", "property": "point defect", "of": {"defect": "F on O's site", "site": ["O", "8j", 0.3007, 0.3007, 0.3267]}, "method": {"name": "r²SCAN supercell at one k-point, searched from several starting structures in PBEsol, relaxed in VASP, given its energies by single points in our DFT code, corrected for its size, and set against HSE06's band edges", "program": "VASP 6.6.1 for the supercells' structures, with our DFT code for their energies, our DFT code for the band edges and the permittivity, and pydefect 0.10.1 for the correction", "known_error": "Twenty donors' levels were 0.15 eV from measured ones on average, but the seven deeper than 0.1 eV were 0.4 off and the worst 1.4; formation energies were 0.5 eV off for Schottky and Frenkel pairs, nearly all in halides, and a like calculation of neutral oxygen vacancies was 0.8 eV off. All those tests but the oxygen vacancies' had VASP's energies for the supercells, and not our DFT code's. The cells weren't relaxed again in our DFT code, which would usually change the energies only slightly."}, "notes": ["Charges from +1 to −1 were calculated, in a supercell of 90 atoms whose images lie 10.4 Å apart. There, at one mean-value k-point, away from Γ, VASP relaxed eleven defect structures with PBEsol, and then, with r²SCAN, the best at each charge that the defect held. A relaxation stops, often at its first step in the second functional, once it is predicted to gain under 4 meV more in the first or 8 meV in the second, and that gain is counted. One that runs out of steps may have up to 50 meV left. The size correction (after Kumagai and Oba) uses a static permittivity of 10.0 to 12.6 by axis. Of two sites it is on the one that is lowest at a charge of +1, by 0.06 eV in PBEsol. Its other charges were started only there, and on another site its levels may differ.", "The remaining notes are on the crystal's structure and ground state.", "The gap of an oxide of Zn, Cd, In or tetravalent Sn in r²SCAN is often half the real one."], "caution": "Some of these results are doubtful; see the notes after them.", "values": {"host_band_gap_eV": 2.77, "stable_charges": [1, 0], "further_charges_may_be_stable": true, "transition_levels": [{"charges": "+1/0", "above_valence_band_eV": 2.74, "below_conduction_band_eV": 0.02, "kind": "shallow donor"}], "formation_energy_with_fermi_level_at_valence_band_top_eV": {"+1": -2.01, "0": 0.73}, "formation_energy_with_fermi_level_in_mid_gap_eV": -0.63, "growth_for_these_energies": {"favours_the_defect": "most", "chemical_potentials_from_elements_at_0_K_eV": {"F": -3.11, "O": -1.91}, "in_equilibrium_with": ["solid ZnF₂ from the Materials Project", "solid SbOF from the Materials Project"]}}, "structure": {"cell": {"a": 4.682, "c": 9.294}, "sites": [["Zn", "2a", 0, 0, 0], ["Sb", "4e", 0, 0, 0.3322], ["O", "4f", 0.3111, 0.3111, 0], ["O", "8j", 0.3007, 0.3007, 0.3267]], "relaxed_in": "r²SCAN", "starting_structure": "a measured one from the Crystallography Open Database"}, "ground_state": {"method": "r²SCAN", "program": "our DFT code", "energy_above_hull_meV_per_atom": 0, "magnetic_order": "none"}, "notes_on_the_results": {"notes": ["Aligned by the mean electrostatic potential, HSE06's valence-band top lies 0.93 eV below r²SCAN's, and its conduction-band bottom 0.28 eV above r²SCAN's, whose gap is 1.56 eV with the supercell's settings. These values leave out spin–orbit coupling, which hardly changes the ground state's gap. Unless it is said below, a deep level stays put while those edges move, so its depth changes by that edge's shift.", "The formation energies and levels are from single points in our DFT code with r²SCAN, at the same k-point, on the structures that VASP relaxed: the perfect cell's and the defect's at a charge of +1. The elements' energies are our DFT code's too, as the chemical potentials are. The structures, the spins, the orbitals that decide which states count and the band masses are VASP's. So are r²SCAN's own gap and band edges above.", "The level (+1/0) is shallow: no deeper state of its electron was found by a search that began in PBEsol, and a hydrogen-like model with a calculated band mass of 0.25 free-electron masses binds it by roughly 0.025 eV.", "At a charge of +1, it has 2 Sb at 2.13 Å and 1 Zn at 2.25 Å, where O had 2 Sb at 1.99 Å and 1 Zn at 2.08 Å.", "At a charge of −1 the extra electrons spread widely from each of the search's usual starting structures that settled in PBEsol, whose conduction band lies too low. So four distorted starting structures were relaxed again at a k-point where that band lies 0.97 eV higher. None gave a settled structure with those electrons localised in the gap. A DX centre isn't ruled out.", "F₂ and O₂ are taken as no richer than at 1000 K and 1 bar, and all else is at 0 K. With the Fermi level less than 2.01 eV above the valence-band top its energy is below zero, so it would form until it had pushed the Fermi level back.", "Only the nearest neighbours are listed, so longer bonds may be left out. HSE06 often makes so wide a gap too narrow, by a few tenths of an eV or, in the widest, by over 2 eV, so levels may lie further from one edge or both than is given, and one just inside the true gap may be missed. The edges' error also passes into the formation energies of charged states, and of those with a shallow or localised carrier."]}, "run_times": {"this_property": ["Our DFT code, r²SCAN single point (18 atoms, 75 k-points): 7 s on 4 vCPUs (Intel Xeon 6975P-C).", "Our DFT code, HSE06 single point with band energies (18 atoms, 75 k-points, bands at 2 k-points): 68 s on 16 vCPUs (AMD EPYC).", "Our DFT code, r²SCAN single point with band energies (18 atoms, 108 k-points, bands at 4 k-points): 11 s on 4 vCPUs (Intel Xeon Platinum 8488C).", "Our DFT code, r²SCAN DFPT Γ-point phonons, permittivity and Born charges with their ground state (18 atoms, 64 k-points, further k-points of its own for the field's response): 2.4 min on 4 vCPUs (AMD EPYC).", "pydefect, finite-size charge corrections, 11 runs: 2 to 3 s each on 4 vCPUs (AMD EPYC), summing to 24 s.", "Our DFT code, r²SCAN single point, 2 runs (90 atoms, 1 k-point): 7 s and 57 s (charged cell) on 4 vCPUs (Intel Xeon).", "Its runs, timed or not, include those on the perfect crystal, and any on an element, but not those behind its hull of competing phases."]}}